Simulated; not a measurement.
{"material": "amorphous SiO₂/largely crystalline HfO₂ with an oxide layer of 50% Gd and 50% Ta", "family": "dipole layers between amorphous silica and largely crystalline hafnia", "design": {"dopant": "Gd", "codopant": "Ta", "share": 50}, "added_cations_1e14_per_cm2": {"Gd": 3.63, "Ta": 3.63}, "method": "Learned potentials made this structure. NEP89 quenched the two films, and PET-MAD relaxed them, and then, with every mass set to 25 u, melted the middle of the stack at 5000 K, held it at 3200 K for 4.5 ps, cooled it to 1400 K in 9 ps and then to 100 K, and relaxed it. r²SCAN in VASP at 420 eV (PAW, Γ point, dipole correction) then relaxed it for up to 12 steps, towards 0.12 eV/Å. Atoms tagged 0 stayed where the potentials put them, and those tagged 2 moved as one body. A threshold shift is the vacuum step of a blank, which is the same stack with a layer of HfO₂, less this stack's. The learned potential is poor for open 4f shells, so it melted Y in place of Gd, and only the DFT relaxation tells the two apart. There Gd is trivalent, with its 4f electrons held in the core, so their levels are left out of the gap. Our DFT code has no PAW file of Eu, Gd or Yb with 4f in the core, so VASP calculated these cells. The undoped ones are our DFT code's.", "check_against_measurements": "This method missed its check: for six elements, differences between mean shifts were 0.32 V off, where 0.25 was allowed and predicting no change gives 0.44. That supports a large change's direction, and not its size. The other quantities are unchecked. Measured with Gd alone, in other stacks: about −0.35 V from a cap of unknown dose, though +0.11 V without the gate's silicon overlayer (Caraveo-Frescas et al., Applied Physics Letters, 2012).", "limits": "There is no silicon channel, gate metal or fixed charge, and the layer was put at the interface by hand. The potentials have no explicit long-range electrostatics. PET-MAD's energies favour large dipoles more than r²SCAN's do, so it probably exaggerates differences between layers. The slab's free faces can set its gap. The melt's height is fixed by an assumed volume for each oxide, which the added thickness mostly repeats.", "note": "This is one small glass. Its step scatters from glass to glass by 0.6 to 1.2 V, depending on the layer, so only the mean of many is a prediction. A state's shares are of its weight inside VASP's PAW spheres, and another division would give other shares.", "zero_of_the_shifts": "The blank only adds HfO₂ to HfO₂, which should shift nothing, yet its vacuum step lies 0.26 ± 0.05 V from that of the stack with no layer, for an unknown cause. So the zero of these shifts is unsure by about that much, and those from the blank were mostly more negative than the measured ones. This layer's mean shift is negative from the blank and positive from the stack with no layer, so the calculation doesn't show which way it moves a threshold.", "threshold_shift_of_all_cells_V": {"mean": -0.164, "standard_error": 0.07, "cells": 128, "mean_from_the_stack_with_no_layer": 0.1}, "r2SCAN": {"vacuum_step_hafnia_less_silica_eV": -1.669, "slab_gap_eV": 3.84, "highest_filled_state_shares": {"O": 0.89, "Si": 0.0, "Hf": 0.1, "Gd": 0.0, "Ta": 0.0}, "lowest_empty_state_shares": {"O": 0.17, "Si": 0.01, "Hf": 0.08, "Gd": 0.01, "Ta": 0.73}, "threshold_shift_V": 0.653, "largest_force_left_eV_per_angstrom": 0.287, "dopants": {"Gd": {"effective_coordination_number": 5.38, "oxygen_bond_angstrom": 2.271, "share_of_its_oxygens_on_Si": 0.35, "share_of_its_oxygens_on_Hf": 0.6}, "Ta": {"effective_coordination_number": 4.93, "oxygen_bond_angstrom": 1.95, "share_of_its_oxygens_on_Si": 0.25, "share_of_its_oxygens_on_Hf": 0.75}}, "Si_O_Si_bridges": 42, "oxygens_on_one_Si": 12, "O_O_bonds": 0}, "structure_from_the_learned_potentials": {"cell_angstrom": [10.5, 10.5, 30.0], "elements": "O Si O O O Si Si Si Si O O Si O O O O Si O O O O O O Si O Si O O O O O Si O O O O Si O O Si O O Si O Si Si O O O Si Si Si Si O Si Si O Si O O O Si Si O O O O O O O O O O Hf O O O Hf Hf Hf O O O Hf O O O O Hf Hf Hf Hf O Hf Hf O O O O O Hf Hf O O O Hf Hf Hf O O O O O O O Hf O O O O O O O Hf O O Hf Hf Hf O O Hf O O O O Hf O O O O O O Hf O O O Gd Gd O O Ta O O Gd Gd O O O Ta O Ta O O O O Ta O", "tags": "100111011111110000011000110101110111101010111000010100011101000001110001222211122121211111112122112221212221222211121112211212122111221122112212111111111111111111111111", "positions_angstrom": [[5.319, 10.397, 12.172], [4.524, 10.298, 6.058], [1.972, 4.996, 6.604], [3.664, 0.127, 10.123], [4.192, 6.65, 9.99], [5.87, 3.624, 10.231], [3.104, 3.962, 7.174], [1.43, 6.519, 11.791], [5.545, 8.938, 12.839], [0.72, 7.701, 10.872], [10.034, 1.022, 15.064], [1.87, 1.335, 12.678], [5.604, 2.019, 10.519], [7.222, 4.298, 10.88], [4.598, 0.019, 7.696], [3.506, 0.895, 5.394], [0.924, 6.164, 7.069], [7.426, 4.479, 6.451], [9.435, 8.549, 8.768], [0.289, 5.774, 12.725], [6.805, 8.712, 13.881], [1.912, 10.171, 6.999], [0.801, 6.593, 8.638], [9.848, 1.529, 6.402], [2.041, 10.473, 13.5], [8.306, 4.579, 15.567], [3.828, 8.836, 5.834], [8.871, 1.638, 12.6], [4.62, 3.964, 6.507], [0.096, 7.712, 14.539], [4.55, 4.285, 10.883], [10.241, 7.362, 9.625], [3.237, 8.404, 8.352], [7.554, 0.77, 14.786], [9.334, 9.608, 16.566], [6.756, 4.81, 15.812], [4.512, 0.988, 11.229], [7.57, 10.186, 7.651], [8.594, 3.23, 14.727], [2.565, 8.672, 6.878], [0.676, 1.128, 11.557], [9.697, 3.078, 6.809], [8.763, 1.719, 14.218], [5.474, 8.858, 9.498], [5.585, 7.413, 10.203], [2.15, 1.126, 6.277], [9.974, 0.565, 7.715], [9.91, 5.659, 6.685], [6.497, 2.114, 7.038], [3.478, 5.216, 10.103], [7.138, 0.727, 6.467], [9.637, 0.517, 11.604], [8.919, 4.444, 7.157], [8.658, 4.427, 8.775], [4.135, 9.626, 8.98], [7.939, 5.401, 9.882], [9.504, 9.66, 12.447], [10.395, 6.131, 14.234], [6.092, 4.233, 8.653], [3.33, 1.746, 12.007], [2.488, 2.455, 7.173], [8.942, 10.105, 8.533], [6.124, 3.7, 7.11], [1.508, 7.546, 6.395], [8.492, 1.073, 5.623], [6.816, 6.566, 9.601], [8.984, 0.297, 10.075], [9.179, 6.344, 10.318], [3.309, 4.565, 8.639], [6.03, 0.002, 5.522], [0.724, 1.404, 5.545], [2.07, 5.339, 10.857], [3.584, 2.807, 22.788], [5.334, 3.924, 23.069], [0.087, 5.334, 22.587], [5.327, 5.295, 24.538], [8.838, 9.874, 20.902], [6.947, 0.123, 20.428], [6.99, 6.034, 20.404], [7.086, 1.341, 24.178], [7.084, 0.084, 22.596], [3.411, 2.035, 18.866], [1.832, 0.045, 24.55], [2.43, 2.786, 15.511], [7.081, 8.058, 22.779], [5.314, 9.511, 20.962], [7.092, 7.144, 18.76], [10.476, 1.904, 19.144], [3.613, 0.259, 20.51], [3.302, 0.074, 16.985], [10.431, 5.809, 20.607], [0.195, 0.158, 20.486], [3.572, 5.335, 22.587], [5.504, 3.042, 19.388], [8.837, 3.923, 23.072], [8.83, 5.297, 24.539], [1.726, 9.389, 20.881], [5.24, 4.215, 21.013], [8.839, 0.045, 24.548], [5.334, 0.046, 24.552], [5.331, 9.176, 23.079], [3.672, 5.625, 20.478], [3.581, 0.083, 22.595], [2.342, 8.992, 16.462], [0.086, 2.808, 22.79], [3.577, 6.586, 24.172], [1.834, 3.925, 23.075], [8.454, 8.286, 18.076], [0.085, 0.085, 22.591], [0.08, 8.059, 22.782], [5.338, 2.488, 24.598], [1.826, 7.738, 24.602], [9.006, 4.183, 20.868], [3.7, 4.263, 15.529], [5.248, 1.424, 20.552], [3.585, 1.338, 24.178], [1.617, 3.606, 17.367], [7.051, 4.499, 19.053], [7.358, 9.981, 18.535], [1.836, 2.487, 24.606], [5.332, 7.735, 24.6], [5.17, 6.81, 20.638], [3.39, 9.75, 18.821], [7.079, 6.588, 24.168], [0.178, 4.498, 19.041], [7.076, 5.334, 22.583], [5.035, 4.793, 16.772], [8.832, 9.176, 23.075], [0.086, 1.336, 24.179], [7.442, 2.009, 19.634], [2.204, 6.307, 17.568], [8.76, 3.405, 18.909], [7.088, 2.809, 22.785], [8.827, 7.738, 24.599], [7.52, 8.025, 16.241], [1.821, 6.626, 20.296], [1.83, 9.176, 23.076], [3.579, 8.058, 22.788], [2.072, 4.018, 20.766], [4.234, 4.699, 18.716], [1.83, 5.296, 24.549], [8.835, 2.488, 24.605], [1.535, 1.161, 16.853], [0.08, 6.59, 24.172], [10.226, 7.001, 18.077], [9.132, 4.534, 17.012], [1.832, 1.43, 20.682], [2.183, 8.576, 14.245], [8.9, 9.169, 14.396], [8.748, 1.873, 17.323], [4.898, 6.814, 16.32], [10.184, 0.693, 17.043], [5.737, 7.746, 11.787], [5.258, 9.785, 16.582], [1.746, 8.197, 18.617], [6.746, 1.01, 16.775], [8.855, 5.798, 14.628], [5.718, 2.81, 17.384], [8.866, 6.924, 20.634], [1.736, 2.862, 19.301], [2.521, 7.175, 12.723], [5.756, 8.256, 15.624], [4.479, 8.628, 14.073], [3.862, 1.47, 15.691], [0.125, 9.837, 18.617], [0.771, 5.28, 15.346], [0.671, 5.404, 17.259], [1.628, 2.556, 13.746]]}, "structure_after_r2SCAN": {"cell_angstrom": [10.5, 10.5, 30.0], "elements": "O Si O O O Si Si Si Si O O Si O O O O Si O O O O O O Si O Si O O O O O Si O O O O Si O O Si O O Si O Si Si O O O Si Si Si Si O Si Si O Si O O O Si Si O O O O O O O O O O Hf O O O Hf Hf Hf O O O Hf O O O O Hf Hf Hf Hf O Hf Hf O O O O O Hf Hf O O O Hf Hf Hf O O O O O O O Hf O O O O O O O Hf O O Hf Hf Hf O O Hf O O O O Hf O O O O O O Hf O O O Gd Gd O O Ta O O Gd Gd O O O Ta O Ta O O O O Ta O", "tags": "100111011111110000011000110101110111101010111000010100011101000001110001222211122121211111112122112221212221222211121112211212122111221122112212111111111111111111111111", "positions_angstrom": [[5.253, 10.47, 12.105], [4.524, 10.298, 6.058], [1.972, 4.996, 6.604], [3.624, 0.14, 10.096], [4.236, 6.656, 9.911], [5.897, 3.644, 10.218], [3.104, 3.962, 7.174], [1.498, 6.62, 11.691], [5.432, 9.011, 12.779], [0.748, 7.802, 10.806], [9.905, 1.991, 14.967], [1.866, 1.675, 12.598], [5.614, 2.039, 10.448], [7.25, 4.299, 10.883], [4.598, 0.019, 7.696], [3.506, 0.895, 5.394], [0.924, 6.164, 7.069], [7.426, 4.479, 6.451], [9.435, 8.549, 8.768], [0.308, 5.887, 12.551], [6.691, 8.858, 13.808], [1.912, 10.171, 6.999], [0.801, 6.593, 8.638], [9.848, 1.529, 6.402], [1.999, 10.903, 13.584], [7.914, 5.022, 15.259], [3.828, 8.836, 5.834], [8.82, 1.972, 12.423], [4.62, 3.964, 6.507], [-0.002, 7.756, 14.492], [4.592, 4.321, 10.885], [10.251, 7.382, 9.603], [3.237, 8.404, 8.352], [7.549, 0.973, 14.558], [9.363, 10.221, 16.263], [6.443, 5.578, 15.471], [4.477, 1.06, 11.148], [7.57, 10.186, 7.651], [7.834, 3.515, 14.589], [2.565, 8.672, 6.878], [0.68, 1.393, 11.48], [9.697, 3.078, 6.809], [8.552, 2.138, 14.02], [5.495, 8.879, 9.473], [5.603, 7.434, 10.18], [2.15, 1.126, 6.277], [9.974, 0.565, 7.715], [9.91, 5.659, 6.685], [6.497, 2.114, 7.038], [3.526, 5.231, 10.076], [7.138, 0.727, 6.467], [9.652, 0.775, 11.545], [8.919, 4.444, 7.157], [8.658, 4.427, 8.775], [4.135, 9.626, 8.98], [7.976, 5.407, 9.898], [9.612, 9.982, 12.5], [10.274, 6.214, 14.007], [6.092, 4.233, 8.653], [3.332, 1.901, 11.878], [2.488, 2.455, 7.173], [8.942, 10.105, 8.533], [6.124, 3.7, 7.11], [1.508, 7.546, 6.395], [8.492, 1.073, 5.623], [6.859, 6.586, 9.641], [8.995, 0.354, 10.06], [9.22, 6.35, 10.321], [3.309, 4.565, 8.639], [6.03, 0.002, 5.522], [0.724, 1.404, 5.545], [2.125, 5.402, 10.825], [3.347, 3.565, 22.516], [5.097, 4.682, 22.797], [-0.15, 6.092, 22.315], [5.09, 6.052, 24.266], [8.587, 10.551, 20.648], [6.708, 0.822, 20.147], [6.811, 6.786, 20.187], [6.85, 2.098, 23.907], [6.847, 0.842, 22.325], [3.234, 2.852, 18.825], [1.596, 0.802, 24.279], [2.184, 3.444, 15.317], [6.844, 8.816, 22.508], [5.052, 10.233, 20.675], [6.96, 8.048, 18.718], [10.263, 2.508, 18.876], [3.382, 0.997, 20.218], [3.092, 0.569, 16.537], [10.236, 6.467, 20.325], [-0.037, 0.829, 20.247], [3.335, 6.092, 22.315], [5.282, 3.753, 19.192], [8.6, 4.68, 22.8], [8.593, 6.055, 24.267], [1.523, 10.109, 20.627], [4.984, 4.915, 20.775], [8.602, 0.803, 24.277], [5.097, 0.803, 24.28], [5.094, 9.933, 22.807], [3.469, 6.334, 20.226], [3.344, 0.841, 22.323], [2.131, 9.439, 16.179], [-0.151, 3.565, 22.518], [3.34, 7.344, 23.901], [1.597, 4.683, 22.804], [8.35, 9.094, 17.967], [-0.152, 0.843, 22.319], [-0.157, 8.817, 22.511], [5.101, 3.245, 24.326], [1.589, 8.496, 24.33], [8.802, 4.882, 20.615], [3.43, 4.93, 15.305], [5.046, 2.104, 20.3], [3.348, 2.096, 23.907], [1.413, 4.195, 17.213], [6.841, 5.258, 18.837], [7.15, 10.775, 18.228], [1.6, 3.245, 24.334], [5.095, 8.493, 24.329], [4.95, 7.504, 20.364], [3.072, 10.59, 18.459], [6.842, 7.346, 23.896], [-0.105, 5.122, 18.757], [6.84, 6.091, 22.311], [4.777, 5.397, 16.558], [8.595, 9.933, 22.803], [-0.151, 2.094, 23.907], [7.223, 2.741, 19.498], [1.862, 6.895, 17.155], [8.464, 4.066, 18.662], [6.851, 3.566, 22.513], [8.59, 8.495, 24.328], [7.427, 8.611, 16.208], [1.633, 7.303, 19.967], [1.593, 9.933, 22.804], [3.342, 8.816, 22.516], [1.72, 4.784, 20.576], [3.994, 5.392, 18.484], [1.594, 6.053, 24.277], [8.598, 3.246, 24.334], [1.372, 1.713, 16.667], [-0.157, 7.347, 23.9], [9.94, 7.575, 17.872], [8.784, 5.063, 16.681], [1.575, 2.116, 20.486], [1.993, 8.848, 14.035], [8.772, 9.302, 14.319], [8.456, 2.469, 17.168], [4.723, 7.44, 16.538], [9.983, 1.388, 16.84], [5.649, 7.79, 11.768], [5.075, 10.352, 16.292], [1.487, 8.831, 18.299], [6.459, 1.707, 16.37], [8.674, 5.976, 14.179], [5.571, 3.56, 17.188], [8.715, 7.598, 20.497], [1.498, 3.553, 19.131], [2.549, 7.34, 12.62], [5.627, 8.704, 15.595], [4.343, 8.817, 14.011], [3.71, 2.196, 15.578], [-0.25, 10.39, 18.463], [0.542, 5.282, 15.119], [0.344, 5.949, 16.985], [1.638, 3.011, 13.492]]}, "run_times": ["melt and quench of 2 cells with the learned potential PET-MAD, 64 runs (168 atoms): 2,312 to 5,656 s each on 4 vCPUs (AMD EPYC, Intel Xeon).", "r²SCAN relaxation in VASP, 128 runs (168 atoms): 1,260 to 5,704 s each on 16 vCPUs (AMD EPYC, Intel Xeon).", "HSE06 single point in VASP, 4 runs (168 atoms): 2,047 to 4,325 s each on 16 vCPUs (AMD EPYC)."]}